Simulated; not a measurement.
{"formula": "Zr2TiO6", "space_group": "P4_2/mnm", "property": "spin–orbit splittings at the band edges", "method": {"name": "r²SCAN with spin–orbit coupling", "program": "dft", "known_error": "In our tests on 11 semiconductors with no atom heavier than tellurium, r²SCAN's split-off energies were typically 5% under the measured ones (in Carrier and Wei, arXiv:cond-mat/0403409), while its gaps are usually too narrow, and its spin splittings have had only one test against measurement (Sakano et al., arXiv:1205.3005)."}, "notes": ["The bands, and so the gap, were made self-consistent with spin–orbit coupling, with no atom moved.", "The crystal has an inversion, which with time reversal keeps every level twofold, so no band's spins are split.", "Coordinates of k are in the reciprocal axes of the conventional cell.", "The remaining notes are on the crystal's structure and ground state.", "The gap in r²SCAN is typically 20 to 30% too narrow, by our tests."], "values": {"r²SCAN_gap_without_the_coupling_eV": 2.99, "r²SCAN_gap_with_the_coupling_eV": 2.99, "valence_top_at": "Γ", "conduction_bottom_at": "near k = (0.25, 0, 0)", "valence_spin_splitting_meV": 0, "valence_spin_splitting_coefficient_α_eV_Å": 0, "conduction_spin_splitting_meV": 0, "conduction_spin_splitting_coefficient_α_eV_Å": 0}, "structure": {"cell": {"a": 4.776, "c": 9.473}, "sites": [["Zr", "4e", 0, 0, 0.3327], ["Ti", "2a", 0, 0, 0], ["O", "4f", 0.2951, 0.2951, 0], ["O", "8j", 0.3099, 0.3099, 0.3425]], "relaxed_in": "r²SCAN", "starting_structure": "a calculated one from the Alexandria database"}, "ground_state": {"method": "r²SCAN", "program": "dft", "energy_above_hull_meV_per_atom": 66, "magnetic_order": "none"}, "notes_on_the_results": {"notes": ["Without the coupling, neither edge is a threefold level that lies clear of the other bands, so no split-off energy is given."]}, "run_times": {"this_property": ["r²SCAN+SOC single point with band energies (18 atoms, 75 k-points, with a search for the band edges over many further k-points): 2.1 min on 16 vCPUs (AMD EPYC)."]}}